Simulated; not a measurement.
{"formula": "KCuSe3", "space_group": "C2/c", "property": "Bader charges", "method": {"name": "r²SCAN+rVV10, with Bader's analysis of the density", "program": "our DFT code", "known_error": "In our tests on over 100 crystals, our DFT code's and VASP's mean charges of an element differed by 0.01 e in the median, and by about 0.3 e at most, in perchlorates, where our DFT code's match a calculation with all the electrons."}, "notes": ["Sites are numbered by element in the order of the structure's list, and are given only where an element's atoms differ by 0.05 e or more.", "A Bader charge is not an oxidation state: in a salt it's usually smaller, and in an alloy it also counts how the atoms share the space.", "Our own script averages the atoms' charges, and gives any maximum of the density on a bond between two like atoms of a non-metal or metalloid to those atoms.", "Electrons between the atoms, as in an electride, count as an atom's unless the density has a maximum there."], "structure": {"cell": {"a": 6.857, "b": 9.831, "c": 7.299, "beta": 102.49}, "sites": [["K", "4e", 0, 0.2086, 0.25], ["Cu", "4e", 0, 0.5618, 0.25], ["Se", "4e", 0, 0.8194, 0.25], ["Se", "8f", 0.216, 0.4576, 0.0619]], "relaxed_in": "r²SCAN+rVV10", "starting_structure": "a calculated one from the Alexandria database"}, "values": {"mean_charges_e": {"K": 0.82, "Cu": 0.44, "Se": -0.42}, "charges_of_unlike_sites_e": {"Se1": -0.31, "Se2": -0.47}, "mean_basin_volumes_Å3": {"K": 20.6, "Cu": 13.4, "Se": 28.7}}, "ground_state": {"method": "r²SCAN+rVV10", "program": "our DFT code", "energy_above_hull_meV_per_atom": 46, "magnetic_order": "none"}, "notes_on_the_results": {"notes": ["The remaining notes are on the crystal's structure and ground state.", "The crystal's relaxation began in space group P-1 with 10 atoms in the primitive cell, and ended within 0.03 Å of the higher symmetry of space group C2/c."]}, "run_times": {"this_property": ["Our DFT code, r²SCAN+rVV10 single point with Bader charges (10 atoms, 420 k-points): 35 s on 16 vCPUs (Intel Xeon)."]}}